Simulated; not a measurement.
{"material": "amorphous Zn₆₉Ga₂₂In₉ oxide", "family": "amorphous oxide semiconductors", "design": {"base": "Zn", "second": "In", "second_percent": 9, "third": "Ga", "third_percent": 22, "fourth": null, "fourth_percent": 0}, "nominal_atomic_percent": {"Ga": 10.21, "In": 4.18, "O": 53.6, "Zn": 32.02}, "method": "One cell of this glass, which learned potentials quenched from the melt and DFT then relaxed. One cell's values scatter about the glass's. Springs kept the hot anions from pairing. So fast a quench leaves more disorder than a real glass has, and the composition may really crystallise or unmix. VASP then calculated the cells in r²SCAN+rVV10 at one k-point, without spin. A cell counts as relaxed if no force is over 0.15 eV/Å. A learned potential proposes how the ions follow a strain or a field, and directions in which it slides are pinned. That can leave one cell's modulus a fifth too high. The moduli are Voigt's averages, an upper bound. Neighbours are counted within 1.32 times the cation's usual distance to its three nearest anions, and their means are over the cations. The mean bond length averages each kind of bond's median. The formation energy is from the elements' crystals and molecules, whose runs had their own cutoff and k-meshes, with no correction. The electrons' responses are plain r²SCAN's. ε∞ is from our DFT code, by perturbation theory on a 3×3×3 mesh, with the cells as VASP had relaxed them. The ions' part of κ is VASP's, with Born charges from a finite field at one k-point. The spectrum is VASP's, of independent electrons on a 3×3×3 mesh, with the empty bands raised by HSE06's shift. Tauc's line is fitted where α is 30,000 to 200,000 per cm, and no gap is given where it ends well below the cells' lowest transitions. The index is at 633 nm, from our DFT code's ε∞, with that spectrum's dispersion.", "check_against_measurements": {"summary": "Against measurements on dense films and bulk glasses of oxides and oxynitrides, this method's mean error, and its root-mean-square error in a change, were: density 1% low and 5% (45 cases); Young's modulus 18% low and 21% (29 cases); index 1% high and 3% (34 cases); dielectric constant κ 3% low and 37% (76 cases); Tauc gap 13% low and 23% (31 cases, and 1 with no value). Over amorphous materials of all sorts, they were 1% high and 2% for 50 bond lengths, and 1% high and 13% for 53 coordination numbers. No formation energy or thermal conductivity was compared. Those cases had ε∞ from VASP's finite field at one k-point, so the index and κ with our DFT code's ε∞ haven't been compared with measurements.", "properties": {"density": {"bar": "met", "least_change_taken_as_resolved": "12%"}, "Young's modulus": {"bar": "missed, with an error in a change of 21% (23% among films), against a bar of 11% and 64% for predicting no change", "least_change_taken_as_resolved": "26%"}, "refractive index": {"bar": "missed, with an error in a change of 4.1% among films, against a bar of 3.5% and 19% for predicting no change", "least_change_taken_as_resolved": "7%"}, "dielectric constant κ": {"bar": "missed, with an error in a change of 37% (45% among films), against a bar of 15% and 90% for predicting no change", "least_change_taken_as_resolved": "57%"}, "mean bond length": {"bar": "missed, with an error in a change of 2.7% among films, against a bar of 2% and 22% for predicting no change", "least_change_taken_as_resolved": "4%"}, "mean coordination number": {"bar": "missed, with an error in a change of 13% (15% among films), against a bar of 10% and 69% for predicting no change", "least_change_taken_as_resolved": "17%"}}}, "atoms_in_the_cell": {"Ga": 10, "In": 4, "O": 52, "Zn": 31}, "density_g_per_cm3": 5.494, "youngs_modulus_gpa": 89.838, "mean_coordination": 4.244, "mean_bond_length_angstrom": 1.974, "formation_energy_ev_per_atom": -1.671, "static_dielectric_constant": 12.128, "refractive_index": 2.064, "bulk_modulus_gpa": 90.318, "shear_modulus_gpa": 33.667, "electronic_dielectric_constant": 4.032, "hse06_gap_between_levels_at_gamma_ev": 2.669, "failures": [], "structure_from_the_learned_potential": {"cubic_cell_side_angstrom": 10.719, "positions_angstrom": {"Ga": [[1.953, 7.328, 7.526], [10.286, 0.22, 10.559], [5.391, 5.08, 4.317], [5.54, 9.08, 1.981], [9.401, 4.188, 8.382], [3.399, 3.717, 2.31], [1.457, 1.728, 1.611], [3.704, 0.4, 3.64], [6.377, 6.852, 9.337], [4.376, 8.233, 5.126]], "In": [[6.056, 1.972, 0.816], [0.374, 3.346, 3.83], [10.17, 10.069, 7.716], [0.551, 9.818, 2.627]], "O": [[7.778, 3.43, 8.325], [1.031, 7.835, 1.605], [0.14, 3.09, 7.962], [3.201, 1.695, 2.418], [1.547, 10.662, 1.007], [4.833, 1.372, 4.692], [1.506, 3.583, 2.068], [9.175, 5.657, 2.222], [4.666, 6.607, 8.791], [2.812, 1.915, 9.941], [9.977, 5.535, 7.221], [9.421, 10.141, 1.269], [8.056, 0.014, 4.208], [4.919, 3.522, 1.235], [6.806, 4.39, 5.303], [4.673, 3.522, 7.238], [5.837, 10.684, 1.121], [7.199, 8.329, 1.921], [0.08, 1.986, 0.159], [9.139, 3.048, 4.359], [7.386, 6.753, 7.809], [5.522, 9.416, 6.265], [3.116, 1.125, 7.064], [4.758, 9.484, 3.63], [4.26, 8.176, 1.017], [2.414, 5.672, 6.751], [0.385, 7.995, 6.792], [0.673, 9.904, 9.411], [2.871, 7.515, 4.107], [0.078, 1.276, 2.909], [3.024, 8.525, 6.525], [3.789, 4.198, 4.223], [3.619, 5.566, 1.925], [5.167, 6.555, 5.483], [5.854, 1.441, 9.455], [9.413, 7.64, 10.022], [10.472, 0.5, 6.085], [1.945, 7.252, 9.323], [6.492, 5.343, 2.882], [2.081, 10.466, 4.312], [8.646, 8.964, 6.903], [10.547, 8.479, 4.039], [3.873, 9.703, 9.194], [7.971, 2.448, 1.669], [7.288, 1.345, 6.588], [6.724, 8.751, 9.529], [9.726, 4.612, 10.146], [8.953, 0.295, 9.24], [8.347, 7.103, 4.823], [1.674, 2.972, 5.433], [0.582, 5.511, 4.317], [6.854, 5.91, 0.056]], "Zn": [[0.027, 6.652, 2.767], [3.894, 10.123, 7.276], [2.484, 10.687, 10.03], [8.152, 8.898, 0.288], [6.859, 8.847, 7.522], [2.522, 5.692, 4.683], [6.607, 3.198, 6.771], [9.312, 7.251, 8.06], [4.157, 2.13, 8.564], [8.904, 1.458, 5.471], [4.271, 5.381, 7.428], [6.316, 0.264, 5.223], [2.891, 7.314, 2.107], [5.551, 10.251, 9.946], [7.64, 1.482, 8.544], [1.546, 1.037, 5.859], [8.809, 0.888, 2.625], [3.675, 7.843, 9.937], [3.738, 2.657, 5.669], [1.218, 2.572, 9.327], [0.574, 7.995, 10.414], [10.134, 6.581, 5.515], [9.3, 3.196, 0.544], [7.773, 6.879, 2.971], [1.024, 4.293, 6.773], [7.971, 4.089, 3.295], [1.519, 8.713, 5.114], [5.39, 5.456, 1.179], [8.816, 9.079, 4.897], [8.784, 6.021, 0.326], [7.167, 6.17, 6.032]]}}, "structure_relaxed_by_dft": {"cubic_cell_side_angstrom": 10.666, "positions_angstrom": {"Ga": [[1.928, 7.272, 7.521], [10.251, 0.214, 10.517], [5.355, 5.048, 4.296], [5.555, 9.043, 1.992], [9.344, 4.145, 8.324], [3.377, 3.729, 2.268], [1.467, 1.738, 1.56], [3.702, 0.409, 3.608], [6.362, 6.801, 9.292], [4.345, 8.193, 5.13]], "In": [[6.025, 1.986, 0.812], [0.36, 3.339, 3.782], [10.1, 10.005, 7.677], [0.549, 9.789, 2.636]], "O": [[7.702, 3.413, 8.329], [1.024, 7.829, 1.613], [0.105, 3.009, 7.875], [3.21, 1.695, 2.371], [1.537, 10.6, 0.993], [4.831, 1.4, 4.652], [1.489, 3.594, 2.025], [9.164, 5.563, 2.196], [4.645, 6.533, 8.772], [2.783, 1.933, 9.932], [9.925, 5.473, 7.141], [9.385, 10.085, 1.288], [7.995, 0.016, 4.175], [4.871, 3.536, 1.154], [6.765, 4.328, 5.268], [4.639, 3.523, 7.204], [5.881, 10.647, 1.137], [7.202, 8.272, 1.909], [0.065, 1.991, 0.148], [9.103, 3.05, 4.391], [7.379, 6.701, 7.771], [5.475, 9.369, 6.253], [3.088, 1.141, 7.047], [4.763, 9.439, 3.639], [4.247, 8.18, 1.025], [2.389, 5.635, 6.71], [0.34, 7.943, 6.814], [0.686, 9.864, 9.338], [2.852, 7.487, 4.102], [0.082, 1.291, 2.882], [2.977, 8.492, 6.517], [3.754, 4.167, 4.181], [3.601, 5.582, 1.903], [5.122, 6.496, 5.505], [5.805, 1.43, 9.417], [9.379, 7.625, 9.961], [10.422, 0.446, 6.024], [1.935, 7.167, 9.318], [6.449, 5.301, 2.854], [2.077, 10.406, 4.271], [8.578, 8.931, 6.841], [10.491, 8.426, 4.038], [3.853, 9.636, 9.154], [7.923, 2.482, 1.694], [7.257, 1.316, 6.582], [6.686, 8.7, 9.488], [9.739, 4.597, 10.069], [8.88, 0.241, 9.224], [8.288, 7.052, 4.78], [1.66, 2.955, 5.376], [0.58, 5.476, 4.282], [6.863, 5.867, 0.064]], "Zn": [[0.033, 6.617, 2.74], [3.868, 10.092, 7.255], [2.48, 10.642, 9.969], [8.116, 8.891, 0.267], [6.82, 8.805, 7.495], [2.502, 5.659, 4.656], [6.555, 3.155, 6.758], [9.299, 7.214, 8.005], [4.129, 2.171, 8.549], [8.863, 1.447, 5.451], [4.283, 5.406, 7.306], [6.279, 0.259, 5.207], [2.878, 7.322, 2.114], [5.513, 10.196, 9.921], [7.599, 1.461, 8.533], [1.531, 1.036, 5.824], [8.748, 0.88, 2.601], [3.667, 7.775, 9.907], [3.709, 2.652, 5.645], [1.198, 2.579, 9.265], [0.585, 7.976, 10.377], [10.07, 6.547, 5.456], [9.28, 3.233, 0.585], [7.755, 6.795, 2.925], [0.992, 4.258, 6.711], [7.898, 4.013, 3.291], [1.49, 8.678, 5.123], [5.364, 5.454, 1.143], [8.75, 9.032, 4.855], [8.79, 6.001, 0.308], [7.162, 6.092, 6.013]]}}, "run_times": ["r²SCAN response to a field in our DFT code, 4 runs (97 to 99 atoms): 25 to 31 s each on one H100."]}